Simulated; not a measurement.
{"formula": "CoCrWO6", "space_group": "P4_2nm", "property": "magnetocrystalline anisotropy and orbital moments", "method": {"name": "r²SCAN with spin–orbit coupling, in the projected form, by second variation, without the spins' canting", "program": "dft", "known_error": "On insulators with first-row d³ or high-spin d⁵ ions in our tests, it missed the measured anisotropy by up to 0.35 meV per magnetic atom. On eight of those in the DFT code, second variation missed by up to 0.13 meV, which was half of that crystal's measured value, and gave the wrong sign for one with a tiny anisotropy. r²SCAN has no unique form for spins that can tilt. On 60 random magnets with small cells, in the DFT code but with older PAW data and coarser k-meshes, the spin–orbit part in its multicollinear form, which we trust less, differed from the projected form's by a median of 21%, and had the other sign for 6."}, "notes": ["Spin–orbit coupling is added to the collinear state by second variation. In r²SCAN the spin moments within atomic spheres are Cr ±2.32 μB. This calculation leaves out the U, so its moments and gap differ from the ground state's. Without spin–orbit coupling, and on a rough k-mesh, the gap is about 0.7 eV.", "With so heavy an element, second variation can be a third off a self-consistent result.", "None of the insulators with first-row d³ or high-spin d⁵ ions that we set against measurement had a measured anisotropy over 0.3 meV per magnetic atom. Where the calculated one was larger, PBE and r²SCAN have differed by as much as a factor of two or three.", "The anisotropy is for 0 K, and includes the dipolar energy. We haven't tested the orbital moments against measurements.", "The remaining notes are on the crystal's structure and ground state.", "In our tests on oxides, the gap in r²SCAN with a U missed measured ones by 0.5 eV on average, and was about as often too wide as too narrow.", "r²SCAN+U can choose the wrong magnetic order, or give one to a crystal that really has none."], "caution": "Some of these results are doubtful; see the notes after them.", "values": {"anisotropy_constant_MJ_per_m3": 0.99, "anisotropy_energy_meV_per_magnetic_atom": 0.56, "easy_axis": "c", "direction_is_clear_of_the_known_error": false, "orbital_moments_μB": {"spins along c": {"Co": 0.004, "Cr": -0.028, "W": -0.004}, "spins along b": {"Co": 0.006, "Cr": -0.023, "W": -0.004}}}, "structure": {"cell": {"a": 4.535, "c": 8.787}, "sites": [["Co", "2a", 0, 0, 0], ["Cr", "2a", 0, 0, 0.3312], ["W", "2a", 0, 0, 0.6637], ["O", "4c", 0.1922, 0.1922, 0.8307], ["O", "4c", 0.1971, 0.1971, 0.1628], ["O", "4c", 0.2006, 0.2006, 0.5061]], "relaxed_in": "r²SCAN+U (U = 2.3 eV on Co, 1 eV on Cr and 3 eV on W)", "starting_structure": "a calculated one from the Alexandria database"}, "ground_state": {"method": "r²SCAN+U", "program": "dft", "energy_above_hull_meV_per_atom": 50, "magnetic_order": "antiferromagnetic"}, "notes_on_the_results": {"notes": ["These values belong to the calculated collinear order, which may well not be the real one, and another order would have others. With no atom moved, an order that alternates from cell to cell lies 5.8 meV per Cr lower than the order that the search found.", "In the calculated order, spins are parallel out to 4.53 Å, and opposed in all of the Cr–Cr pairs at 5.44 Å and in none at 6.41 Å. The real crystal's pattern can be another.", "The easiest direction comes out as c. Spins along b cost 0.56 meV per magnetic atom more, and along a, the hardest, 0.57. The barrier between the first two is K = 0.99 MJ/m³, to within about 0.03 from the k-points and their smearing. The order has less symmetry than the crystal, and these directions are for one of its domains.", "In meV per magnetic atom, the energy along b less that along c is made of +0.59 from spin–orbit coupling in second variation and −0.03 from the dipolar fields between the atoms (without a sample's shape). Half the change in each element's spin–orbit energy is Co +0.50, Cr +0.02, W +0.07, O −0.01. That splits what two elements cause together equally between them, and would add up to the first part if second order were exact.", "Orbital moments are means over a site's atoms, projected on orthogonalised (Löwdin) atomic orbitals, in second variation, and positive where parallel to the atom's spin.", "The dipolar part is summed over the spin density of the run without spin–orbit coupling. It leaves out each atom's field on itself, taking an atom to be all the points that lie nearest to it.", "In its projected form, r²SCAN sees the spin density only along the direction that is being tested, so a tilt of the spins away from that direction has no exchange field. Symmetry lets the spins cant when they lie along some of these directions. The projected form leaves out the energy of that canting, which can exceed the whole anisotropy, and reverse its sign. Second variation in the multicollinear form, which includes canting but can also give an ion a false anisotropy, above all one of spin ½, doesn't hold here, since the spins respond too strongly in it.", "The finest k-mesh has 576 points, with a smearing of 0.05 eV. The directions are compared by their free energies at that smearing. The PAW data and the cutoff, of 594 eV, are the defaults of the DFT code."]}, "run_times": {"this_property": ["r²SCAN single point, 2 runs (18 atoms, spin-polarised): 2.4 min (72 k-points) and 2.4 min (75 k-points) on 4 vCPUs (Intel Xeon).", "NumPy and SciPy, dipolar sum over the spin density: 24 s on 4 vCPUs (Intel Xeon).", "r²SCAN single point with force-theorem magnetic anisotropy, continued from the converged state, 2 runs (18 atoms, 72 k-points, 576-point k-mesh for the non-self-consistent bands, spin-polarised): 12 to 14 min each on 4 vCPUs (Intel Xeon).", "Together these used 2.1 vCPU-hours."]}}